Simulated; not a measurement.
{"formula": "BiOF", "space_group": "Pbcm", "property": "orbital make-up of the electronic states", "method": {"name": "r²SCAN, with Löwdin's projections of the states", "program": "our DFT code", "known_error": "In our tests on 61 crystals, our DFT code and VASP agreed within 0.05 eV on a centre and 1 point on a share nine times in ten, but another choice of orbitals often changes a share by 10 to 60% of itself, and typically moves a centre by 0.1 eV, or by 0.3 for an early metal's d and 0.7 for a metal's p."}, "notes": ["Our DFT code projects the states on free atoms' orbitals, made orthogonal by Löwdin's method, and our own script averages over energy, so counts and shares are approximate.", "A shell's centre is the mean energy of the middle 80% of its filled states, over all its element's atoms, and its marks are the means around their 10% and 90% points. Its count includes its share of the bonds, so a formally empty shell has one too.", "What a shell has below the lowest energy that is counted, as in the 2s bands of N, O and F, is left out, so its count can be short.", "Energies are from the valence-band top, and states are counted down to −12 eV, or −17 for Bi 6s. A shell may have gaps between its marks, so its centre is a mean and needn't be a level. Weight in a distant band can pull a mark far out, and the centre too.", "The shares of the highest filled and the lowest empty state are means over any states that are degenerate with them. Those within 0.3 eV can differ, since a flatter band nearby can outweigh that state.", "The rest of the states lies in shells that aren't named, such as most elements' outer s, or in no orbital, as between the atoms.", "These states are calculated without spin–orbit coupling, which would split Bi 6p.", "The remaining notes are on the crystal's structure and ground state.", "With spin–orbit coupling a gap in r²SCAN is usually too narrow, so it needn't be nearer the real one than the gap without."], "values": {"filled_shells": {"Bi 6s": {"electrons_per_atom": 1.8, "centre_eV": -7.79, "lower_mark_eV": -9.7, "upper_mark_eV": -0.7}, "Bi 6p": {"electrons_per_atom": 1.2, "centre_eV": -3.39, "lower_mark_eV": -4.8, "upper_mark_eV": -0.9}, "O 2p": {"electrons_per_atom": 5.0, "centre_eV": -2.41, "lower_mark_eV": -6.2, "upper_mark_eV": -0.5}, "F 2p": {"electrons_per_atom": 5.7, "centre_eV": -2.64, "lower_mark_eV": -4.1, "upper_mark_eV": -1.4}}, "shares_within_0.3_eV_of_the_valence_band_top_percent": {"O 2p": 54, "Bi 6s": 18, "F 2p": 17, "Bi 6p": 9, "the rest": 2}, "shares_within_0.3_eV_of_the_conduction_band_bottom_percent": {"Bi 6p": 70, "Bi 6s": 9, "O 2p": 7, "F 2p": 3, "the rest": 10}, "shares_of_the_highest_filled_state_percent": {"O 2p": 58, "F 2p": 19, "Bi 6s": 12, "Bi 6p": 9, "the rest": 2}, "shares_of_the_lowest_empty_state_percent": {"Bi 6p": 71, "Bi 6s": 11, "O 2p": 7, "F 2p": 2, "the rest": 9}}, "structure": {"cell": {"a": 6.221, "b": 5.353, "c": 5.312}, "sites": [["Bi", "4d", 0.2064, 0.0156, 0.25], ["O", "4c", 0.9963, 0.25, 0], ["F", "4d", 0.3505, 0.4518, 0.25]], "relaxed_in": "r²SCAN", "starting_structure": "a calculated one from the Materials Project"}, "ground_state": {"method": "r²SCAN", "program": "our DFT code", "energy_above_hull_meV_per_atom": 0, "magnetic_order": "none"}, "notes_on_the_results": {"notes": ["The remaining notes are on the crystal's structure and ground state.", "The crystal's relaxation began in space group P2_1/c with 12 atoms in the primitive cell, and ended within 0.03 Å of the higher symmetry of space group Pbcm.", "Without spin–orbit coupling, a wide gap in r²SCAN of an oxide of Bi is typically within about 10% of the measured edge of absorption."]}, "run_times": {"this_property": ["Our DFT code, r²SCAN single point with density of states (12 atoms, 100 k-points, 1,089-point k-mesh for the density of states): 19 s on 16 vCPUs (AMD EPYC)."]}}